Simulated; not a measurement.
{"formula": "BaPbMgBr6", "space_group": "P-31c", "property": "Bader charges", "method": {"name": "r²SCAN+rVV10, with Bader's analysis of the density", "program": "our DFT code", "known_error": "In our tests on over 100 crystals, our DFT code's and VASP's mean charges of an element differed by 0.01 e in the median, and by about 0.3 e at most, in perchlorates, where our DFT code's match a calculation with all the electrons."}, "notes": ["A Bader charge is not an oxidation state: in a salt it's usually smaller, and in an alloy it also counts how the atoms share the space.", "Our own script averages the atoms' charges, and gives any maximum of the density on a bond between two like atoms of a non-metal or metalloid to those atoms.", "The values leave out spin–orbit coupling.", "The remaining notes are on the crystal's structure and ground state.", "Without spin–orbit coupling, the gap in r²SCAN+rVV10 of a halide of Tl or Pb is typically about 10% too narrow.", "With spin–orbit coupling a gap in r²SCAN+rVV10 is usually too narrow, so it needn't be nearer the real one than the gap without."], "structure": {"cell": {"a": 7.384, "c": 13.366}, "sites": [["Ba", "2b", 0, 0, 0], ["Pb", "2c", "1/3", "2/3", 0.25], ["Mg", "2d", "2/3", "1/3", 0.25], ["Br", "12i", 0.0342, 0.3795, 0.6316]], "relaxed_in": "r²SCAN+rVV10", "starting_structure": "a calculated one from the Alexandria database"}, "values": {"mean_charges_e": {"Ba": 1.6, "Pb": 1.22, "Mg": 1.72, "Br": -0.76}, "mean_basin_volumes_Å3": {"Ba": 29.0, "Pb": 25.3, "Mg": 6.0, "Br": 41.7}}, "ground_state": {"method": "r²SCAN+rVV10", "program": "our DFT code", "energy_above_hull_meV_per_atom": 71, "magnetic_order": "none"}, "run_times": {"this_property": ["Our DFT code, r²SCAN+rVV10 single point with Bader charges (18 atoms, 75 k-points): 15 s on 16 vCPUs (Intel Xeon)."]}}